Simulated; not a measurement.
{"formula": "RbLiMoO4", "space_group": "Cc", "property": "point defect", "of": {"defect": "Rb on Li's site"}, "method": {"name": "r²SCAN supercell at one k-point, searched from several starting structures in PBEsol, corrected for its size, and set against HSE06's band edges", "program": "VASP 6.6.1, with our DFT code for the band edges and the permittivity, and pydefect 0.10.1 for the correction"}, "notes": ["Charges from +2 to −2 were calculated, in a supercell of 56 atoms whose images lie 11.2 Å apart. There, at one mean-value k-point, away from Γ, VASP relaxed 16 defect structures with PBEsol, and then, with r²SCAN, the best at each charge that the defect held. A relaxation stops, often at its first step in the second functional, once it is predicted to gain under 4 meV more in the first or 8 meV in the second, and that gain is counted. One that runs out of steps may have up to 50 meV left. The size correction (after Kumagai and Oba) uses a static permittivity of 4.9 to 5.7 by axis.", "An electron that might trap itself beside it wasn't sought. Only the nearest neighbours are listed, so longer bonds may be left out.", "The remaining notes are on the crystal's structure and ground state.", "In a wide-gap oxide of Ti, V, Nb, Ta, Mo or W, the gap in r²SCAN is typically 0 to 15% below the measured edge of absorption, by our tests."], "caution": "Some of these results are doubtful; see the notes after them.", "structure": {"cell": {"a": 9.717, "b": 5.668, "c": 10.034, "beta": 111.07}, "sites": [["Rb", "4a", 0, 0.2187, 0], ["Li", "4a", 0.1194, 0.2407, 0.3708], ["Mo", "4a", 0.2444, 0.2499, 0.7468], ["O", "4a", 0.1152, 0.0594, 0.7783], ["O", "4a", 0.2022, 0.4546, 0.2739], ["O", "4a", 0.236, 0.2118, 0.5693], ["O", "4a", 0.4243, 0.1851, 0.8661]], "relaxed_in": "r²SCAN", "starting_structure": "a calculated one from the Materials Project"}, "values": {"stable_charges": null, "transition_levels": null, "formation_energy_with_fermi_level_at_valence_band_top_eV": null, "formation_energy_with_fermi_level_in_mid_gap_eV": null}, "ground_state": {"method": "r²SCAN", "program": "our DFT code", "energy_above_hull_meV_per_atom": 0, "magnetic_order": "none"}, "notes_on_the_results": {"notes": ["The band edges are HSE06's, by our DFT code, 6.1 eV apart. Aligned by the mean electrostatic potential, HSE06's valence-band top lies 0.71 eV below r²SCAN's, and its conduction-band bottom 0.38 eV above r²SCAN's, whose gap is 5.04 eV with the supercell's settings. Unless it is said below, a deep level stays put while those edges move, so its depth changes by that edge's shift.", "The defect's levels aren't settled, since at a charge of +2, +1 and −2 the whole cell rearranged. Started from the same rearrangement, the perfect supercell gains nothing that matters in PBEsol, so the rearrangement is the defect's own, and reaches too far for this cell.", "The study goes on without counting those runs of the defect, so none of the numbers below is settled. That leaves no calculated state at a charge of −2, though one there may be stable. It may lie far lower, so any formation energy below may be far too high, and any charge beyond those that were calculated is a guess. As the Fermi level rises through the gap, the defect's charge goes from +1 to 0. (+1/0) lies 1.19 eV above the valence-band top and 4.95 eV below the conduction-band bottom: its hole traps itself on a pair of O that were 2.97 Å apart. That comes from the closed shell's own orbital, counted from the band edge, which avoids the self-interaction that spreads such a carrier. This level moves with that edge, so HSE06's shift is no part of its depth. This study doesn't try the perfect crystal, which may trap a hole as deeply by itself.", "At a charge of 0, it has 5 O at 2.67 to 3.14 Å, where Li had 4 O at 1.90 to 1.93 Å, and lies 0.6 Å off the site, and 2 O atoms have moved 1.0 to 1.1 Å away from the defect's site. At a charge of +1 the defect has the trapped hole. It is shared by two O, which close from 2.97 to 2.25 Å and hold 37% and 34% of its orbital.", "Formation energy, not settled: 1.43 eV with the Fermi level in mid-gap (0.23 eV at the valence-band top and 1.43 eV at the conduction-band bottom), under the conditions of growth that favour the defect most, with chemical potentials, counted from the elements at 0 K, of −1.41 eV for Rb and −1.67 eV for Li, in equilibrium with solid Rb₂MoO₄ from the Materials Project. Under the conditions that favour it least, it costs 0.18 eV more.", "At a charge of +1 the defect can capture an electron from the conduction-band bottom, which frees 4.95 eV. Its luminescence isn't settled, since its levels aren't, so these numbers are only for information. The atoms then move, by 7.0 amu^½ Å in mass-weighted distance, and give 1.45 eV to phonons, so the emission peaks at 3.49 eV. Of that relaxation, 0.40 eV is the correction for the cell's size, mostly for the ions' polarisation beyond it. The motion and its forces are only those within the cell. By the forces that set off that motion, the phonons' mean energy is 69 meV, and so the Huang–Rhys factor is 21. That makes the band 0.75 eV wide at half its height in the cold, and 0.80 eV at 300 K. The two states' parabolas cross 2.1 eV up, which is the classical barrier to capture without light. Any error in HSE06's gap passes into these energies.", "At a charge of +2, 0 and −2 at least one starting structure didn't settle, or rearranged the whole cell, and is left out.", "These further numbers aren't settled. States at a charge of +2 and +1 aren't counted, since the whole cell rearranged. If they are counted, then by r²SCAN's own states, at +2, +1 and 0, without the trapped one, (+1/0) lies 0.62 eV above the valence-band top, and the uncounted state at a charge of +2 misses being stable by 0.53 eV."], "on_the_method": {"known_error": "This sort of defect wasn't checked systematically, but donors' levels deeper than 0.1 eV were 0.4 eV from measured ones on average, and anion vacancies' 0.6 eV; formation energies were 0.5 eV off for Schottky and Frenkel pairs, nearly all in halides, and a like calculation of neutral oxygen vacancies was 0.8 eV off."}}, "run_times": {"this_property": ["Our DFT code, r²SCAN single point (14 atoms, 32 k-points): 12 s on 4 vCPUs (Intel Xeon).", "Our DFT code, HSE06 single point with band energies (14 atoms, 24 k-points, bands at 2 k-points): 59 s on 16 vCPUs (Intel Xeon).", "Our DFT code, r²SCAN single point with band energies (14 atoms, 75 k-points, bands at 4 k-points): 20 s on 4 vCPUs (Intel Xeon).", "Our DFT code, r²SCAN DFPT Γ-point phonons, permittivity and Born charges with their ground state (14 atoms, 32 k-points, further k-points of its own for the field's response): 32 s on 16 vCPUs (AMD EPYC).", "pydefect, finite-size charge corrections, 21 runs: 1 to 3 s each on 4 vCPUs (AMD EPYC), summing to 44 s.", "Its runs, timed or not, include those on the perfect crystal, and any on an element, but not those behind its hull of competing phases."]}}